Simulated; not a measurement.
{"formula": "C7H19Cl2CuN3", "space_group": "P-1", "property": "electric field gradients and quadrupole couplings", "method": {"name": "r²SCAN+rVV10", "program": "dft", "known_error": "In our tests on 74 crystals, none a known magnet or with a U, 83 quadrupole couplings lay typically 10% from the measured ones, but small ones can be far off, and in four salts with nearly degenerate d orbitals Fe's Mössbauer splittings were mostly 1.6 to 3 times too large."}, "notes": ["The gradients are for atoms at rest. Vzz is the tensor's principal value of largest size. A coupling is the size of eQVzz/h, for the isotope's tabulated quadrupole moment Q (Stone, IAEA, INDC(NDS)-0833, 2021). A site's number counts its element's sites in the structure's order.", "The gradients are those of the magnetic state, whose order, uneven filling of the orbitals or slight distortion can give a site a gradient or an asymmetry that the structure's symmetry forbids. Where it makes a site's atoms differ, the largest is given. An NQR line leaves out the hyperfine field of that order, which would split it.", "Our tests had no ²H, and no ¹⁴N in a molecule. Where water or a CH₃, NH₃ or NH₄ group turns, a measured coupling is an average, and can be far smaller.", "The remaining notes are on the crystal's structure and ground state.", "r²SCAN binds monovalent Cu in halides too weakly against divalent Cu and the metal, by 0.3 to 0.5 eV for each Cu atom in our tests against measurement. So it makes the real CuCl, CuBr and CuI unstable, and halides with less Cu too stable.", "Without a U, the gap in r²SCAN+rVV10 of a compound with moments on an open d shell can be several times too narrow.", "r²SCAN+rVV10 can choose the wrong magnetic order, or give one to a crystal that really has none."], "caution": "Some of these results are doubtful; see the notes after them.", "values": {"sites": {"N1": {"Vzz_1e21_V_per_m2": -4.8, "asymmetry": 0.5, "isotope": "14N", "quadrupole_coupling_size_MHz": 2.37, "highest_NQR_line_MHz": 2.08}, "N2": {"Vzz_1e21_V_per_m2": -6.9, "asymmetry": 0.05, "isotope": "14N", "quadrupole_coupling_size_MHz": 3.41, "highest_NQR_line_MHz": 2.6}, "N3": {"Vzz_1e21_V_per_m2": -5.14, "asymmetry": 0.39, "isotope": "14N", "quadrupole_coupling_size_MHz": 2.54, "highest_NQR_line_MHz": 2.15}, "H1": {"Vzz_1e21_V_per_m2": 2.71, "asymmetry": 0.02, "isotope": "2H", "quadrupole_coupling_size_MHz": 0.187, "highest_NQR_line_MHz": 0.141}, "H2": {"Vzz_1e21_V_per_m2": 3.13, "asymmetry": 0.08, "isotope": "2H", "quadrupole_coupling_size_MHz": 0.216, "highest_NQR_line_MHz": 0.166}, "H3": {"Vzz_1e21_V_per_m2": 2.66, "asymmetry": 0.07, "isotope": "2H", "quadrupole_coupling_size_MHz": 0.184, "highest_NQR_line_MHz": 0.141}, "H4": {"Vzz_1e21_V_per_m2": 2.67, "asymmetry": 0.07, "isotope": "2H", "quadrupole_coupling_size_MHz": 0.184, "highest_NQR_line_MHz": 0.142}, "H5": {"Vzz_1e21_V_per_m2": 2.62, "asymmetry": 0.07, "isotope": "2H", "quadrupole_coupling_size_MHz": 0.181, "highest_NQR_line_MHz": 0.139}, "H6": {"Vzz_1e21_V_per_m2": 3.03, "asymmetry": 0.1, "isotope": "2H", "quadrupole_coupling_size_MHz": 0.209, "highest_NQR_line_MHz": 0.162}, "H7": {"Vzz_1e21_V_per_m2": 2.68, "asymmetry": 0.01, "isotope": "2H", "quadrupole_coupling_size_MHz": 0.185, "highest_NQR_line_MHz": 0.139}, "H8": {"Vzz_1e21_V_per_m2": 2.63, "asymmetry": 0.06, "isotope": "2H", "quadrupole_coupling_size_MHz": 0.182, "highest_NQR_line_MHz": 0.139}, "H9": {"Vzz_1e21_V_per_m2": 2.75, "asymmetry": 0.03, "isotope": "2H", "quadrupole_coupling_size_MHz": 0.19, "highest_NQR_line_MHz": 0.144}, "H10": {"Vzz_1e21_V_per_m2": 3.16, "asymmetry": 0.07, "isotope": "2H", "quadrupole_coupling_size_MHz": 0.218, "highest_NQR_line_MHz": 0.168}, "H11": {"Vzz_1e21_V_per_m2": 2.52, "asymmetry": 0.07, "isotope": "2H", "quadrupole_coupling_size_MHz": 0.174, "highest_NQR_line_MHz": 0.134}, "H12": {"Vzz_1e21_V_per_m2": 2.51, "asymmetry": 0.07, "isotope": "2H", "quadrupole_coupling_size_MHz": 0.174, "highest_NQR_line_MHz": 0.134}, "H13": {"Vzz_1e21_V_per_m2": 3.51, "asymmetry": 0.09, "isotope": "2H", "quadrupole_coupling_size_MHz": 0.243, "highest_NQR_line_MHz": 0.188}, "H14": {"Vzz_1e21_V_per_m2": 2.78, "asymmetry": 0.03, "isotope": "2H", "quadrupole_coupling_size_MHz": 0.192, "highest_NQR_line_MHz": 0.146}, "H15": {"Vzz_1e21_V_per_m2": 2.63, "asymmetry": 0.04, "isotope": "2H", "quadrupole_coupling_size_MHz": 0.182, "highest_NQR_line_MHz": 0.138}, "H16": {"Vzz_1e21_V_per_m2": 2.62, "asymmetry": 0.06, "isotope": "2H", "quadrupole_coupling_size_MHz": 0.181, "highest_NQR_line_MHz": 0.138}, "H17": {"Vzz_1e21_V_per_m2": 2.66, "asymmetry": 0.07, "isotope": "2H", "quadrupole_coupling_size_MHz": 0.184, "highest_NQR_line_MHz": 0.141}, "H18": {"Vzz_1e21_V_per_m2": 2.67, "asymmetry": 0.06, "isotope": "2H", "quadrupole_coupling_size_MHz": 0.184, "highest_NQR_line_MHz": 0.141}, "H19": {"Vzz_1e21_V_per_m2": 2.65, "asymmetry": 0.07, "isotope": "2H", "quadrupole_coupling_size_MHz": 0.183, "highest_NQR_line_MHz": 0.141}, "Cu": {"Vzz_1e21_V_per_m2": -10.8, "asymmetry": 0.2, "Vzz_axis": "at 82° to its shortest bond (to N)", "isotope": "63Cu", "quadrupole_coupling_size_MHz": 57.4, "highest_NQR_line_MHz": 28.9}, "C1": {"Vzz_1e21_V_per_m2": 3.01, "asymmetry": 0.24}, "C2": {"Vzz_1e21_V_per_m2": 0.55, "asymmetry": 0.62}, "C3": {"Vzz_1e21_V_per_m2": 2.78, "asymmetry": 0.34}, "C4": {"Vzz_1e21_V_per_m2": 2.87, "asymmetry": 0.22}, "C5": {"Vzz_1e21_V_per_m2": -0.59, "asymmetry": 0.97}, "C6": {"Vzz_1e21_V_per_m2": 2.79, "asymmetry": 0.2}, "C7": {"Vzz_1e21_V_per_m2": 2.89, "asymmetry": 0.32}, "Cl1": {"Vzz_1e21_V_per_m2": 9.65, "asymmetry": 0.28, "isotope": "35Cl", "quadrupole_coupling_size_MHz": 19.1, "highest_NQR_line_MHz": 9.66}, "Cl2": {"Vzz_1e21_V_per_m2": 5.58, "asymmetry": 0.04, "isotope": "35Cl", "quadrupole_coupling_size_MHz": 11.0, "highest_NQR_line_MHz": 5.52}}}, "structure": {"cell": {"a": 6.567, "b": 9.222, "c": 9.341, "alpha": 96.27, "beta": 102.92, "gamma": 90.46}, "sites": [["N", "2i", 0.1744, 0.0994, 0.4271], ["N", "2i", 0.211, 0.3354, 0.2376], ["N", "2i", 0.2566, 0.0861, 0.023], ["H", "2i", 0.0082, 0.3643, 0.474], ["H", "2i", 0.0141, 0.0918, 0.4003], ["H", "2i", 0.0445, 0.5265, 0.8109], ["H", "2i", 0.0617, 0.6901, 0.9344], ["H", "2i", 0.1059, 0.6983, 0.7561], ["H", "2i", 0.1076, 0.0915, 0.9598], ["H", "2i", 0.1424, 0.3395, 0.928], ["H", "2i", 0.1755, 0.1903, 0.6438], ["H", "2i", 0.2255, 0.4431, 0.6044], ["H", "2i", 0.2258, 0.0017, 0.4612], ["H", "2i", 0.2581, 0.5291, 0.3825], ["H", "2i", 0.2963, 0.5225, 0.1526], ["H", "2i", 0.2998, -0.018, 0.0008], ["H", "2i", 0.391, 0.4124, 0.9335], ["H", "2i", 0.3954, 0.1539, 0.8569], ["H", "2i", 0.4139, 0.2097, 0.5875], ["H", "2i", 0.4494, 0.3948, 0.4214], ["H", "2i", 0.4528, 0.8111, 0.9596], ["H", "2i", 0.499, 0.399, 0.2036], ["Cu", "2i", 0.2564, 0.1062, 0.2368], ["C", "2i", 0.0136, 0.6436, 0.8191], ["C", "2i", 0.1787, 0.3624, 0.507], ["C", "2i", 0.2439, 0.2139, 0.5518], ["C", "2i", 0.2817, 0.4117, 0.3896], ["C", "2i", 0.3059, 0.341, 0.9876], ["C", "2i", 0.3349, 0.4063, 0.1475], ["C", "2i", 0.3892, 0.1892, 0.9713], ["Cl", "2i", 0.1847, 0.8464, 0.2043], ["Cl", "2i", 0.3537, 0.8694, 0.6685]], "relaxed_in": "r²SCAN+rVV10", "starting_structure": "a measured one from the Crystallography Open Database"}, "ground_state": {"method": "r²SCAN+rVV10", "program": "dft", "energy_above_hull_meV_per_atom": 120, "magnetic_order": "antiferromagnetic"}, "notes_on_the_results": {"notes": ["By Löwdin's projections, Cu's d orbitals hold 9.40 electrons, and dxy + dx²−y² − (dxz + dyz)/2 − dz² is −0.51, with z along the axis of Vzz. These counts move charge from anions to cations, so they compare only between sites with like neighbours, and to about 0.03 electron. A positive imbalance makes Vzz more positive, but uneven p orbitals, which aren't counted, often outweigh it.", "Where the asymmetry is near 1, Vzz's sign and axis say little.", "The remaining notes are on the crystal's structure and ground state.", "Its volume ends 5% smaller than in the measured structure from which it began. The calculation leaves out thermal and zero-point expansion."]}, "run_times": {"this_property": ["r²SCAN+rVV10 single point with electric field gradients (128 atoms, 40 k-points, spin-polarised): 2.3 min on 16 vCPUs (AMD EPYC).", "r²SCAN+rVV10 single point (128 atoms, 40 k-points, spin-polarised): 2.7 min on 16 vCPUs (AMD EPYC).", "Together these used 80 vCPU-minutes."]}}